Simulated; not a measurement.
{"formula": "YSc5Al3", "space_group": "P6_3/mcm", "property": "magnetic moments under pressure", "method": {"name": "r²SCAN, from cells of slightly less and more volume with the shape and atoms relaxed, at 0 K", "program": "dft", "known_error": "In our tests of r²SCAN on three strongly magnetic metals, the net moment's fall with pressure was within 12% of the measured one in two of them, but three times too small in YFe₂, and in 29 crystals whose d ln m/d ln V was 1 or more, another meta-GGA found no magnetic order in half, and typically differed by a factor of two in the rest."}, "caution": "The crystal's structure or ground state is in some doubt; see the notes after the results.", "values": {"log_moment_slope_with_log_volume": 1.5, "hydrostatic_bulk_modulus_GPa": 68.4}, "structure": {"cell": {"a": 8.566, "c": 6.29}, "sites": [["Y", "2b", 0, 0, 0], ["Sc", "4d", "1/3", "2/3", 0], ["Sc", "6g", 0.3393, 0, 0.25], ["Al", "6g", 0.6659, 0, 0.25]], "relaxed_in": "r²SCAN", "starting_structure": "a calculated one from the Alexandria database"}, "ground_state": {"method": "r²SCAN", "program": "dft", "energy_above_hull_meV_per_atom": 21, "magnetic_order": "ferromagnetic", "kind_of_order_is_decided_in_this_method": false}, "notes_on_the_results": {"notes": ["With 2% less and more volume (steps of 0.02 in ln V), and the shape and atoms relaxed, in the same magnetic order, the pressure changes by +1.42 and −1.32 GPa, which is a bulk modulus of 68.4 GPa. Each 1% of volume changes a by 0.29% and c by 0.42%.", "The integral of the spin density's size, which is 0.26 μB per atom, changes by −3.16% when squeezed and by +2.86% when stretched, so d ln m/d ln V is 1.50. The net moment changes by −0.054 and +0.047 μB per formula unit.", "The remaining notes are on the crystal's structure and ground state.", "The magnetic order is undecided, since the lowest states are too close to rank with confidence. DFT often gives a metal weak moments that the real one lacks, so this one's may not be real."]}, "run_times": {"this_property": ["r²SCAN relaxation in a fixed cell, 5 runs (18 atoms, 288 k-points, spin-polarised): from 18 s to 47 s (both of those: 1 step) on 16 vCPUs, summing to 2.5 min."]}}